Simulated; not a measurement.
{"formula": "Pb2MnO4", "space_group": "P-42_1c", "property": "relaxed structure and ground state", "method": {"name": "revPBE", "program": "dft", "in_general": "The crystal is relaxed with density functional theory in a plane-wave PAW code, using revPBE, a GGA functional, with spin. DFT starts from a learned potential's guess (PET-MAD or PET-OMat) where that lies near the starting structure, and from the starting structure too where the guess goes far. A few collinear magnetic orders are tried wherever a moment survives, and the relaxation keeps the starting symmetry unless such an order lowers it. All this is at 0 K, for perfectly ordered crystals, without zero-point energy, spin–orbit coupling, a Hubbard U or long-range dispersion forces.", "caveats": ["Spin–orbit coupling, which is left out, may narrow this gap. In our tests on 186 insulators with lead, pooled over methods from PBE and r²SCAN to hybrids and G₀W₀, it took 0.3 eV off the gap in the median, and up to 1.4."]}, "values": {"volume_Å3_per_atom": 16.43, "density_g_per_cm3": 7.7, "formation_energy_eV_per_atom": -1.268, "band_gap_eV": 1.41, "least_direct_gap_eV": 1.46, "magnetic_order": "antiferromagnetic", "net_spin_moment_μB_per_formula_unit": 0.0, "largest_atomic_spin_moment_μB": 2.41}, "structure": {"cell": {"a": 13.251, "c": 5.241}, "sites": [["Pb", "8e", -0.0018, 0.3249, 0.2062], ["Pb", "8e", 0.0785, 0.1279, 0.7554], ["Mn", "8e", 0.1972, 0.7738, 0.764], ["O", "8e", 0.063, 0.7763, 0.898], ["O", "8e", 0.0872, 0.1886, 0.3417], ["O", "8e", 0.1474, 0.7221, 0.4395], ["O", "8e", 0.1754, 0.2581, 0.9248]], "relaxed_in": "revPBE", "starting_structure": "a measured one from the Crystallography Open Database", "before_relaxation": {"space_group": "P-42_1c", "cell": {"a": 12.773, "c": 5.142}, "sites": [["Pb", "8e", 0.007, 0.3308, 0.2039], ["Pb", "8e", 0.0776, 0.1221, 0.7563], ["Mn", "8e", 0.1959, 0.7719, 0.7633], ["O", "8e", 0.055, 0.772, 0.928], ["O", "8e", 0.082, 0.186, 0.38], ["O", "8e", 0.138, 0.713, 0.445], ["O", "8e", 0.165, 0.251, 0.945]]}}, "measured": ["Measured at an unlisted temperature: a = 12.773 Å and c = 5.142 Å (Teichert and Müller-Buschbaum, Zeitschrift für anorganische und allgemeine Chemie, 1991; COD 2002499). The relaxed volume is 9.7% larger. In the measured cell, the relaxed fractional coordinates put every atom within 0.21 Å of its measured place."], "notes_on_the_results": {"notes": ["Relaxed Pb₂MnO₄: space group P-42_1c, 56 atoms in the primitive cell, 16.43 Å³ per atom, 7.70 g/cm³", "Neighbours: Pb1 has 4 O (3 at 2.25 to 2.37 and 1 at 2.91 Å) [PbO₃ trigonal pyramid; 1 more O at 3.26 Å]. Pb2 has 5 O (3 at 2.32 to 2.38 and 2 at 2.78 to 2.84 Å) [2 more O at 3.18 to 3.24 Å]. Mn has 6 O at 1.91 to 1.97 Å [MnO₆ octahedron, angles 79 to 100°]. O1 has 1 Mn at 1.91 Å and 3 Pb (1 at 2.25, 1 at 2.38 and 1 at 2.78 Å). O2 has 1 Mn at 1.93 Å and 2 Pb at 2.27 and 2.32 Å. O3 and O4 have 2 Mn at 1.94 to 1.97 Å (100° apart) and 2 Pb (1 at 2.33 to 2.37 and 1 at 2.84 to 2.91 Å). The shortest Mn–Mn distance is 2.99 Å, Pb–Mn 3.32 Å and Pb–Pb 3.67 Å.", "DFT ends in this structure both from the starting structure and from a learned potential's guess.", "Formation energy: −1.268 eV per atom, from fcc Pb (space group Fm-3m), α-Mn (space group I-43m, taken as ferrimagnetic, unlike the real metal) and O₂ molecules.", "Magnetism: antiferromagnetic, with no net moment. Spins are opposed in all of the Mn–Mn pairs at 2.99 Å. The spins form alternating (001) layers, 2.6 Å apart. The moments within atomic spheres, whose radii are about 0.4 of each atom's shortest bond and so grow with it, are Mn ±2.41 μB.", "This is the lowest state found from 29 collinear starts. On the structure relaxed from parallel spins, rougher runs with fewer k-points give the states these energies in meV per Mn, by the share of Mn–Mn pairs that are opposed: this order (all at 2.99 Å, all at 6.14 Å and none at 6.66 Å), −10.2; all at 2.99 Å, half at 6.14 Å and half at 6.66 Å, −10.0; 3/4 at 2.99 Å, half at 6.14 Å and 3/4 at 6.66 Å, −8.3; all at 2.99 Å, none at 6.14 Å and all at 6.66 Å, −8.3; parallel, 0. With each relaxed and with the full k-points, this state lies 12.1 meV per Mn below parallel spins. The list leaves out further states, from −8.2 up.", "Band gap (revPBE): 1.41 eV, indirect, from Γ to a point near k = (0, 0, 0.37). The least direct gap is 1.46 eV, at a point near k = (0, 0, 0.37). Spin–orbit coupling, which is left out, may narrow this gap. In our tests on 186 insulators with lead, pooled over methods from PBE and r²SCAN to hybrids and G₀W₀, it took 0.3 eV off the gap in the median, and up to 1.4. Here k is in the reciprocal axes of the conventional cell."]}, "run_times": {"this_calculation": ["The learned potential PET-OMat, first guess at the structure, which DFT may not use (56 atoms): 12 s on 4 vCPUs (AMD EPYC).", "revPBE single point, 7 runs (56 atoms): from 71 s (8 k-points, light settings) to 4.7 min (12 k-points, spin-polarised) on 4 vCPUs (Intel Xeon), summing to 17 min.", "revPBE single point, 26 runs (spin-polarised): from 14 s (56 atoms, 8 k-points, light settings) to 91 s (56 atoms, 63 k-points) on 16 vCPUs, summing to 12 min.", "revPBE relaxation, 4 runs (56 atoms, 12 k-points, spin-polarised): from 53 s to 72 s (both of those: 7 steps) on 16 vCPUs, summing to 4.3 min.", "revPBE single point with band energies, 3 runs (56 atoms, 63 k-points, spin-polarised): from 1.7 min (bands at 22 k-points) to 4.3 min (bands at 51 k-points) on 16 vCPUs, summing to 7.9 min.", "Together these used 7.6 vCPU-hours."]}}